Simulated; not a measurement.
{"series": "H on the dangling bonds in a stack of amorphous HfO₂ on monolayer MoS₂", "what_changes": "the site", "about": "These values are gathered from the members' own records, and the series may have further members that aren't given here. A pair of members is compared in the methods that have both. The methods disagree on it if two put it in opposite orders, each by more than any stated margin, and it's otherwise too close to tell if one is within that margin. Signs are counted likewise. A percentage is null where the mean size is within the margin. Agreement between methods doesn't show that they're right.", "quantities": [{"quantity": "the binding energy against the free atoms or radicals, in eV, with the Fermi level at mid-gap in monolayer MoS₂", "methods_and_checks": ["Plane-wave PAW DFT, with waves that fade out about a cutoff of 510 eV and end at 561, the one k-point (¼, ¼, ¼) and 0.01 eV of Gaussian smearing. The meta-GGA r²SCAN and the screened hybrid HSE06 each relaxed all the atoms, at a fixed lattice. In this stack r²SCAN has rVV10 and HSE06 has D3(BJ), and the others have no dispersion. In the model that corrects for periodic images, the sheet has its bulk crystal's permittivities over one layer's spacing, and a further 0.6 Å of vacuum, with smoothed edges, parts it from the insulator on each side. That width was fitted to the far atoms' potentials in 58 charged states of such stacks with glasses, and in five with h-BN. The learned potential PET-MAD proposed the forms. Each defect is in its lowest held charge, and a group such as OH is whole unless a note says otherwise. A layer's band edges are calculated apart, in the same functional on a k-mesh, and lined up by the potential at its inner atoms. They are the bulk material's, and lack a thin layer's confinement, though a monolayer's are those of the lone sheet. A crystal's have r²SCAN's shift from spin–orbit coupling, which nothing else has, and a glass's lie in the tails of its bands. Against 10 measured activation energies of H₂'s reaction with dangling bonds and of the H's loss, with zero-point terms, HSE06 was 0.35 eV off on average (16% of their size). That missed our marks, but beat predicting no change between like cases. The others' mean misses were: HISS 0.36 eV (17%), r²SCAN 0.39 eV (18%). At the Si and Ge of a channel, its barriers counted from H₂ in the gas were on average 0.33 eV too low (21%), and its energies to free an H atom 0.48 eV too high (18%). Some of the measured barriers count from H₂ dissolved in the oxide, which could move that first error by 0.1 eV (6%) either way. Those are all in Si, SiGe, SiC or SiO₂, and no other material's, passivant's or step's energy was checked. r²SCAN's anharmonic X–H stretches were on average 2.6% from 12 measured ones, some of them on free surfaces. That failed our check, as it did no better between like cases than predicting no change. Against 10 measured levels of dangling bonds at Si and SiC under SiO₂, HSE06 was 0.58 eV off on average (28% of the gap). That failed our check, as it did no better between like cases than predicting no change. On Si its +1/0 levels were on average 0.31 eV too low (28%), and its 0/−1 levels 0.13 eV too high (12%). On SiC those of a C adatom over a second-layer C, which may not be the measured centre, were 2.01 eV too high (62%). Against 46 measured levels of main-group defects in bulk crystals, placed in the middle of such stacks' channels, HSE06 gave a value for 43, and was 0.13 eV off on average (7% of the gap). That missed our marks, but beat predicting no change between like cases. Against 24 measured levels of transition metals placed likewise, HSE06 was 0.18 eV off on average (13% of the gap). That passed our check. Against 9 measured levels in insulators, which are less surely assigned, HSE06 gave a value for 7, and was 0.54 eV off on average (8% of the insulator's calculated gap), mostly too low. That missed our marks, but beat predicting no change between like cases. Against 36 measured valence offsets at insulators, HSE06 was 0.73 eV off on average (36% of their size), mostly too low. That missed our marks, but beat predicting no change between like cases. HSE06's isotropic hyperfine couplings were a median of 22% from 9 measured ones. That missed our marks, but beat predicting no change between like cases."], "members": [{"member": "a dangling bond on O, backed by one Hf, at H194, 2.0 Å into the amorphous HfO₂ from interface 1, monolayer MoS₂ under amorphous HfO₂", "note": "At mid-gap HSE06 has the charge −1 when bare, and 0 with the passivant.", "HSE06": 5.11, "HISS": 5.26, "r²SCAN": 4.77}, {"member": "a dangling bond on O, backed by three Hf, at H191, 2.0 Å into the amorphous HfO₂ from interface 1, monolayer MoS₂ under amorphous HfO₂", "note": "At mid-gap HSE06 has the charge −1 when bare, and 0 with the passivant. ", "HSE06": 3.99, "HISS": 4.06, "r²SCAN": 3.73}, {"member": "a dangling bond on O, backed by three Hf, at H196, 1.5 Å into the amorphous HfO₂ from interface 2, monolayer MoS₂ over amorphous HfO₂", "note": "At mid-gap HSE06 has the charge −1 when bare, and 0 with the passivant. Bare: In HSE06's charge +1 every held start rebonded, so that the defect left the site at which it was made, or spread into the glass. A level to a charge that stayed includes that rearrangement, which needn't be undone when the carrier returns.", "HSE06": 4.3, "HISS": 4.42, "r²SCAN": 4.06}, {"member": "a dangling bond on O, backed by two Hf, at H192, 1.2 Å into the amorphous HfO₂ from interface 1, monolayer MoS₂ under amorphous HfO₂", "note": "At mid-gap HSE06 has the charge −1 when bare, and 0 with the passivant.", "HSE06": 4.52, "HISS": 4.65, "r²SCAN": 4.27}, {"member": "a dangling bond on O, backed by two Hf, at H193, 1.2 Å into the amorphous HfO₂ from interface 1, monolayer MoS₂ under amorphous HfO₂", "note": "At mid-gap HSE06 has the charge −1 when bare, and 0 with the passivant.", "HSE06": 4.27, "HISS": 4.43, "r²SCAN": 4.01}, {"member": "a dangling bond on O, backed by two Hf, at H195, 1.2 Å into the amorphous HfO₂ from interface 2, monolayer MoS₂ over amorphous HfO₂", "note": "At mid-gap HSE06 has the charge −1 when bare, and 0 with the passivant. Bare: In HSE06's charge +1 every held start rebonded, so that the defect left the site at which it was made, or spread into the glass. A level to a charge that stayed includes that rearrangement, which needn't be undone when the carrier returns.", "HSE06": 4.29, "HISS": 4.43, "r²SCAN": 4.04}, {"member": "a dangling bond on O, backed by two Hf, at H197, 1.5 Å into the amorphous HfO₂ from interface 2, monolayer MoS₂ over amorphous HfO₂", "note": "At mid-gap HSE06 has the charge −1 when bare, and 0 with the passivant.", "HSE06": 4.53, "HISS": 4.69, "r²SCAN": 4.29}, {"member": "a dangling bond on O, backed by two Hf, at H198, 1.4 Å into the amorphous HfO₂ from interface 2, monolayer MoS₂ over amorphous HfO₂", "note": "At mid-gap HSE06 has the charge −1 when bare, and 0 with the passivant.", "HSE06": 4.69, "HISS": 4.84, "r²SCAN": 4.45}], "agreement": {"margin": 0.05, "all methods": {"on_each_member's_sign": {"agree": 8, "disagree": 0}, "on_each_pair's_order": {"agree": 24, "disagree": 0, "too_close_to_tell": 4}}, "HISS against HSE06": {"on_each_member's_sign": {"agree": 8, "disagree": 0}, "on_each_pair's_order": {"agree": 24, "disagree": 0, "too_close_to_tell": 4}, "mean_difference": 0.135, "mean_absolute_difference_as_percent_of_the_mean_size": 3.0, "mean_absolute_difference_in_changes_between_members_as_percent_of_their_mean_size": 8.3}, "r²SCAN against HSE06": {"on_each_member's_sign": {"agree": 8, "disagree": 0}, "on_each_pair's_order": {"agree": 24, "disagree": 0, "too_close_to_tell": 4}, "mean_difference": -0.26, "mean_absolute_difference_as_percent_of_the_mean_size": 5.8, "mean_absolute_difference_in_changes_between_members_as_percent_of_their_mean_size": 7.9}}}, {"quantity": "the energy that passivation takes up, in eV, with atoms exchanged with their elements and the Fermi level at mid-gap in monolayer MoS₂", "methods_and_checks": ["Plane-wave PAW DFT, with waves that fade out about a cutoff of 510 eV and end at 561, the one k-point (¼, ¼, ¼) and 0.01 eV of Gaussian smearing. The meta-GGA r²SCAN and the screened hybrid HSE06 each relaxed all the atoms, at a fixed lattice. In this stack r²SCAN has rVV10 and HSE06 has D3(BJ), and the others have no dispersion. In the model that corrects for periodic images, the sheet has its bulk crystal's permittivities over one layer's spacing, and a further 0.6 Å of vacuum, with smoothed edges, parts it from the insulator on each side. That width was fitted to the far atoms' potentials in 58 charged states of such stacks with glasses, and in five with h-BN. The learned potential PET-MAD proposed the forms. Each defect is in its lowest held charge, and a group such as OH is whole unless a note says otherwise. A layer's band edges are calculated apart, in the same functional on a k-mesh, and lined up by the potential at its inner atoms. They are the bulk material's, and lack a thin layer's confinement, though a monolayer's are those of the lone sheet. A crystal's have r²SCAN's shift from spin–orbit coupling, which nothing else has, and a glass's lie in the tails of its bands. Against 10 measured activation energies of H₂'s reaction with dangling bonds and of the H's loss, with zero-point terms, HSE06 was 0.35 eV off on average (16% of their size). That missed our marks, but beat predicting no change between like cases. The others' mean misses were: HISS 0.36 eV (17%), r²SCAN 0.39 eV (18%). At the Si and Ge of a channel, its barriers counted from H₂ in the gas were on average 0.33 eV too low (21%), and its energies to free an H atom 0.48 eV too high (18%). Some of the measured barriers count from H₂ dissolved in the oxide, which could move that first error by 0.1 eV (6%) either way. Those are all in Si, SiGe, SiC or SiO₂, and no other material's, passivant's or step's energy was checked. r²SCAN's anharmonic X–H stretches were on average 2.6% from 12 measured ones, some of them on free surfaces. That failed our check, as it did no better between like cases than predicting no change. Against 10 measured levels of dangling bonds at Si and SiC under SiO₂, HSE06 was 0.58 eV off on average (28% of the gap). That failed our check, as it did no better between like cases than predicting no change. On Si its +1/0 levels were on average 0.31 eV too low (28%), and its 0/−1 levels 0.13 eV too high (12%). On SiC those of a C adatom over a second-layer C, which may not be the measured centre, were 2.01 eV too high (62%). Against 46 measured levels of main-group defects in bulk crystals, placed in the middle of such stacks' channels, HSE06 gave a value for 43, and was 0.13 eV off on average (7% of the gap). That missed our marks, but beat predicting no change between like cases. Against 24 measured levels of transition metals placed likewise, HSE06 was 0.18 eV off on average (13% of the gap). That passed our check. Against 9 measured levels in insulators, which are less surely assigned, HSE06 gave a value for 7, and was 0.54 eV off on average (8% of the insulator's calculated gap), mostly too low. That missed our marks, but beat predicting no change between like cases. Against 36 measured valence offsets at insulators, HSE06 was 0.73 eV off on average (36% of their size), mostly too low. That missed our marks, but beat predicting no change between like cases. HSE06's isotropic hyperfine couplings were a median of 22% from 9 measured ones. That missed our marks, but beat predicting no change between like cases."], "members": [{"member": "a dangling bond on O, backed by one Hf, at H194, 2.0 Å into the amorphous HfO₂ from interface 1, monolayer MoS₂ under amorphous HfO₂", "note": "At mid-gap HSE06 has the charge −1 when bare, and 0 with the passivant.", "HSE06": -2.84, "HISS": -3.0, "r²SCAN": -2.43}, {"member": "a dangling bond on O, backed by three Hf, at H191, 2.0 Å into the amorphous HfO₂ from interface 1, monolayer MoS₂ under amorphous HfO₂", "note": "At mid-gap HSE06 has the charge −1 when bare, and 0 with the passivant. ", "HSE06": -1.73, "HISS": -1.8, "r²SCAN": -1.39}, {"member": "a dangling bond on O, backed by three Hf, at H196, 1.5 Å into the amorphous HfO₂ from interface 2, monolayer MoS₂ over amorphous HfO₂", "note": "At mid-gap HSE06 has the charge −1 when bare, and 0 with the passivant. Bare: In HSE06's charge +1 every held start rebonded, so that the defect left the site at which it was made, or spread into the glass. A level to a charge that stayed includes that rearrangement, which needn't be undone when the carrier returns.", "HSE06": -2.04, "HISS": -2.16, "r²SCAN": -1.73}, {"member": "a dangling bond on O, backed by two Hf, at H192, 1.2 Å into the amorphous HfO₂ from interface 1, monolayer MoS₂ under amorphous HfO₂", "note": "At mid-gap HSE06 has the charge −1 when bare, and 0 with the passivant.", "HSE06": -2.25, "HISS": -2.38, "r²SCAN": -1.93}, {"member": "a dangling bond on O, backed by two Hf, at H193, 1.2 Å into the amorphous HfO₂ from interface 1, monolayer MoS₂ under amorphous HfO₂", "note": "At mid-gap HSE06 has the charge −1 when bare, and 0 with the passivant.", "HSE06": -2.01, "HISS": -2.17, "r²SCAN": -1.68}, {"member": "a dangling bond on O, backed by two Hf, at H195, 1.2 Å into the amorphous HfO₂ from interface 2, monolayer MoS₂ over amorphous HfO₂", "note": "At mid-gap HSE06 has the charge −1 when bare, and 0 with the passivant. Bare: In HSE06's charge +1 every held start rebonded, so that the defect left the site at which it was made, or spread into the glass. A level to a charge that stayed includes that rearrangement, which needn't be undone when the carrier returns.", "HSE06": -2.03, "HISS": -2.17, "r²SCAN": -1.7}, {"member": "a dangling bond on O, backed by two Hf, at H197, 1.5 Å into the amorphous HfO₂ from interface 2, monolayer MoS₂ over amorphous HfO₂", "note": "At mid-gap HSE06 has the charge −1 when bare, and 0 with the passivant.", "HSE06": -2.27, "HISS": -2.43, "r²SCAN": -1.96}, {"member": "a dangling bond on O, backed by two Hf, at H198, 1.4 Å into the amorphous HfO₂ from interface 2, monolayer MoS₂ over amorphous HfO₂", "note": "At mid-gap HSE06 has the charge −1 when bare, and 0 with the passivant.", "HSE06": -2.42, "HISS": -2.58, "r²SCAN": -2.12}], "agreement": {"margin": 0.05, "all methods": {"on_each_member's_sign": {"agree": 8, "disagree": 0}, "on_each_pair's_order": {"agree": 24, "disagree": 0, "too_close_to_tell": 4}}, "HISS against HSE06": {"on_each_member's_sign": {"agree": 8, "disagree": 0}, "on_each_pair's_order": {"agree": 24, "disagree": 0, "too_close_to_tell": 4}, "mean_difference": -0.138, "mean_absolute_difference_as_percent_of_the_mean_size": 6.3, "mean_absolute_difference_in_changes_between_members_as_percent_of_their_mean_size": 8.7}, "r²SCAN against HSE06": {"on_each_member's_sign": {"agree": 8, "disagree": 0}, "on_each_pair's_order": {"agree": 24, "disagree": 0, "too_close_to_tell": 4}, "mean_difference": 0.331, "mean_absolute_difference_as_percent_of_the_mean_size": 15.1, "mean_absolute_difference_in_changes_between_members_as_percent_of_their_mean_size": 9.2}}}]}